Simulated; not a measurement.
{"formula": "K4Pd(PO4)2", "space_group": "C2/m", "property": "Bader charges", "method": {"name": "r²SCAN, with Bader's analysis of the density", "program": "our DFT code", "known_error": "In our tests on over 100 crystals, our DFT code's and VASP's mean charges of an element differed by 0.01 e in the median, and by about 0.3 e at most, in perchlorates, where our DFT code's match a calculation with all the electrons."}, "notes": ["Sites are numbered by element in the order of the structure's list, and are given only where an element's atoms differ by 0.05 e or more.", "A Bader charge is not an oxidation state: in a salt it's usually smaller, and in an alloy it also counts how the atoms share the space.", "Our own script averages the atoms' charges, and gives any maximum of the density on a bond between two like atoms of a non-metal or metalloid to those atoms.", "The remaining notes are on the crystal's structure and ground state.", "In our tests on compounds of Rh, Ir, Pd, Pt or Au with oxygen or a halogen, the gap in r²SCAN was typically 30 to 50% narrower than HSE06's, which may itself be too wide."], "values": {"mean_charges_e": {"K": 0.87, "Pd": 0.81, "P": 3.83, "O": -1.49}, "charges_of_unlike_sites_e": {"O1": -1.58, "O2": -1.58, "O3": -1.41}, "mean_basin_volumes_Å3": {"K": 19.9, "Pd": 22.7, "P": 2.9, "O": 17.8}}, "structure": {"cell": {"a": 9.103, "b": 7.795, "c": 7.144, "beta": 97.87}, "sites": [["K", "4g", 0, 0.2511, 0], ["K", "4i", 0.3342, 0, 0.355], ["Pd", "2c", 0, 0, 0.5], ["P", "4i", 0.2273, 0, 0.7815], ["O", "4i", 0.2156, 0, 0.9917], ["O", "4i", 0.3873, 0, 0.7432], ["O", "8j", 0.1367, 0.1544, 0.6781]], "relaxed_in": "r²SCAN", "starting_structure": "a calculated one from the Open Quantum Materials Database"}, "ground_state": {"method": "r²SCAN", "program": "our DFT code", "energy_above_hull_meV_per_atom": 6, "magnetic_order": "none"}, "notes_on_the_results": {"notes": ["The remaining notes are on the crystal's structure and ground state.", "The crystal's relaxation began in space group P-1 with 15 atoms in the primitive cell, and ended within 0.03 Å of the higher symmetry of space group C2/m."]}, "run_times": {"this_property": ["Our DFT code, r²SCAN single point with Bader charges (15 atoms, 168 k-points): 19 s on 16 vCPUs (Intel Xeon)."]}}